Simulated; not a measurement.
{"formula": "Cs2NaSbCl6", "space_group": "Fm-3m", "property": "spin–orbit splittings at the band edges", "method": {"name": "r²SCAN with spin–orbit coupling", "program": "dft", "known_error": "In our tests on 11 semiconductors with no atom heavier than tellurium, r²SCAN's split-off energies were typically 5% under the measured ones (in Carrier and Wei, arXiv:cond-mat/0403409), while its gaps are usually too narrow, and its spin splittings have had only one test against measurement (Sakano et al., arXiv:1205.3005)."}, "notes": ["The bands, and so the gap, were made self-consistent with spin–orbit coupling, with no atom moved.", "The crystal has an inversion, which with time reversal keeps every level twofold, so no band's spins are split.", "The remaining notes are on the crystal's structure and ground state.", "The gap of a halide in r²SCAN+rVV10 is typically 25 to 35% too narrow, by our tests."], "values": {"r²SCAN_gap_without_the_coupling_eV": 3.38, "r²SCAN_gap_with_the_coupling_eV": 3.28, "valence_top_at": "W", "conduction_bottom_at": "L", "valence_spin_splitting_meV": 0, "valence_spin_splitting_coefficient_α_eV_Å": 0, "conduction_spin_splitting_meV": 0, "conduction_spin_splitting_coefficient_α_eV_Å": 0}, "structure": {"cell": {"a": 10.676}, "sites": [["Cs", "8c", 0.25, 0.25, 0.25], ["Na", "4a", 0, 0, 0], ["Sb", "4b", 0.5, 0.5, 0.5], ["Cl", "24e", 0.2529, 0, 0]], "relaxed_in": "r²SCAN+rVV10", "starting_structure": "a calculated one from the Materials Project"}, "ground_state": {"method": "r²SCAN+rVV10", "program": "dft", "energy_above_hull_meV_per_atom": 0, "magnetic_order": "none"}, "notes_on_the_results": {"notes": ["Without the coupling, the conduction edge at L has three levels within 992 meV. With it, the second pair of levels there lies 955 meV higher than the first, and the third 1.27 eV higher. The closest fit to one threefold level has a split-off energy of 583 meV. That doesn't count as a value, since levels so far apart may be unrelated, and fit by chance.", "Without the coupling, the valence edge isn't a threefold level that lies clear of the other bands, so it gets no split-off energy."]}, "run_times": {"this_property": ["r²SCAN single point, 2 runs (10 atoms): 5 s (5×5×5 k-mesh) and 6 s (3×3×3 k-mesh) on 4 vCPUs.", "r²SCAN single point with band energies, 2 runs (10 atoms, 3×3×3 k-mesh): 6 s (bands at 22 k-points) and 6 s (bands at 13 k-points) on 4 vCPUs (Intel Xeon 6975P-C).", "r²SCAN+SOC single point with band energies (10 atoms, 3×3×3 k-mesh, with a search for the band edges over many further k-points): 4 s on 16 vCPUs (Intel Xeon).", "Together these used 2.6 vCPU-minutes."]}}